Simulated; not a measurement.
{"property": "the formation energy and dipole of a step, from a vicinal face", "crystal": "NiAl, in the B2 structure", "terrace": "(110)", "step": "the step along [1-11]", "vicinal_face": "(6 5 -1)", "PBEsol_sizes_ang": {"terraces' width": 12.86, "step's period": 4.96, "step's height": 2.02}, "series": ["The step along [1-11] on NiAl(110), by the terraces' width", "The step along [1-11] between (110) terraces, on the (6 5 -1) faces of B2 crystals, by the crystal"], "method": "Plane-wave PAW DFT in VASP 6.6.1, in r²SCAN+rVV10, PBEsol, RPBE and LDA, with the datasets Al and Ni (made for PBE), a cutoff of 400 eV and 0.3 eV of first-order Methfessel–Paxton smearing, from which the energies are extrapolated to none. In rVV10, b is 11.95. PBEsol relaxed the atoms, keeping their symmetry, until no force passed 0.008 eV/Å, with rough real-space projectors and 12 k-points in the whole zone. Each method's energy is a single point on that structure, stretched to the method's own bulk lattice, on 60 k-points in PBEsol and as dense a mesh in the others. Each slab's energy includes a small correction for the truncation of its Ewald sum. The runs have no spin. There is no spin–orbit, zero-point or thermal term. No reconstruction was tried, though some real faces and edges have one.", "definitions": "A vicinal face is a regular staircase of terraces and steps, each one layer high. The step's energy is the face's energy less that of its terraces, for each period or length of step, so it includes the steps' interaction at this spacing. The terraces' part is read from a straight line through the energies of relaxed flat slabs of 4 to 13 layers, whose single points have 924 k-points, at as many Ni atoms for the area projected on the terrace. That fit, and the mean that gives the terrace's work function, weight the thicker slabs more. No edge with partly filled rows or swapped atoms was tried. The dipole is the fall in the work function from the flat terrace's, times the face's area for each period of step and the vacuum's permittivity, and is positive with its positive end outward. Each slab was cut from the bulk crystal with a centre of inversion, so that its two faces are alike, and no atom is held. Lengths are in Å, and atoms are listed from the outermost in. Neighbours are those within 2.98 Å as cut. An atom's move and the mean change in its distances to them are from the slab as cut. Its d centre is the mean energy of its filled d states, relative to the Fermi level.", "known_errors": "This method missed our check against 13 measured step energies, some of which are free energies at high temperature. r²SCAN+rVV10's median error was 17% (PBEsol 11%, LDA 14%, RPBE 41%), within our mark of 20%, but only 61% of clearly different pairs came in the right order, where we asked for 80%. Its eight values on Cu, Ag, Pt and Pb were all within 20%, and two on TiN(100) within 31%. On Nb(110) it was five times the measured value, whose surface probably held oxygen. Its dipoles were 28% under the measured one on Cu(111), and 76% under on Pt(111). In PBEsol tests, steps' energies on Cu(111), Cu(100), Ru(0001), Mo(110) and Ir(111) stayed within ±1.5% in slabs 16 to 24 Å thick. Al's were up to 17% higher at 18 Å than at 24 Å with a denser k-mesh and wider smearing, and their dipoles were up to 3.5 times as large, or of the other sign. From 24 to 36 Å, four of Al's then stayed within ±3%, though their dipoles still moved by 10 to 28%. One on Ir(110) varied by ±9% from 18 to 30 Å, one on Pb(100) by ±10% from 18 to 24 Å, and one on Pb(111) by ±13% from 18 to 36 Å. On wide terraces of Cu and Ag, a k-mesh 1.7 times as dense each way moved them by 1 to 3%. Relaxing in each method moved those on Cu, Ru, Mo and TiN(100) by at most 0.5%. None of 13 steps found a lower structure when shaken in a cell twice as long.", "step_energy_meV_per_period": {"r²SCAN+rVV10": 747, "PBEsol": 688, "RPBE": 580, "LDA": 701}, "step_energy_meV_per_ang": {"r²SCAN+rVV10": 150.9, "PBEsol": 138.8, "RPBE": 114.9, "LDA": 142.6}, "agreement": "The methods agree on its sign, and their range is 25% of their mean.", "changes_in_PBEsol's_energy_per_period_in_numerical_checks": {"a slab about 13 Å thick in place of 18": "-20 meV (3%)", "a k-mesh about 1.25 times as coarse each way": "+5 meV (1%)", "the two flat slabs of the nearest thicknesses in place of the line through all": "-3 meV (0%)"}, "trial_with_spin": "In r²SCAN+rVV10, on the relaxation's k-mesh and begun with 1 μB on each transition-metal atom, the thinner slab kept no moment over 0.05 μB.", "vicinal_face's_surface_energy_J_per_m2": {"r²SCAN+rVV10": 2.176, "PBEsol": 1.962, "RPBE": 1.561, "LDA": 2.043}, "vicinal_face's_work_function_eV": {"PBEsol": 4.72, "RPBE": 4.53, "LDA": 4.87}, "step_dipole_debye_per_period": {"PBEsol": 0.195, "RPBE": 0.179, "LDA": 0.188}, "left_out": "That work function and the dipole aren't given in r²SCAN+rVV10, where the runs met their tolerance on the energy before the densities had settled enough for those.", "change_in_PBEsol's_dipole_on_the_thinner_slab": "-0.021 debye (11%)", "in_PBEsol": {"missing_neighbours_per_period_beyond_the_terraces'": 4.0, "fall_in_the_step's_energy_by_relaxation_meV_per_period": 169, "slab": {"face": "(6 5 -1)", "atoms": {"Ni": 49, "Al": 49}, "thickness_in_the_terrace's_layers": 8.9, "cell_ang": [[4.959, 0.0, 0.0], [-1.653, 13.015, 0.0], [0.0, 0.0, 29.5]], "upper_face's_atoms_that_lack_neighbours": ["Al at 4.15 3.25 23.42; 8 neighbours; moved by +0.02 -0.11 -0.06; bonds -0.7%", "Ni at 1.72 3.17 23.27; 8 neighbours; moved by +0.07 -0.19 -0.21; bonds -3.5%; d centre -1.80 eV", "Al at 0.83 0.96 23.18; 10 neighbours; moved by +0.01 -0.09 +0.07; bonds +0.8%", "Ni at 3.32 0.99 22.97; 10 neighbours; moved by +0.01 -0.06 -0.14; bonds -1.8%; d centre -1.98 eV", "Al at 0.82 11.71 22.82; 10 neighbours; moved by +0.00 -0.04 +0.07; bonds +0.8%", "Ni at 3.30 11.76 22.62; 10 neighbours; moved by -0.01 +0.00 -0.13; bonds -1.6%; d centre -2.00 eV", "Al at 2.47 9.45 22.48; 10 neighbours; moved by -0.01 +0.00 +0.09; bonds +0.8%", "Ni at -0.01 9.47 22.28; 10 neighbours; moved by -0.01 +0.03 -0.11; bonds -1.6%; d centre -1.98 eV", "Al at -0.86 7.16 22.14; 10 neighbours; moved by -0.03 +0.03 +0.11; bonds +0.8%", "Ni at 1.61 7.23 21.94; 10 neighbours; moved by -0.04 +0.09 -0.08; bonds -1.5%; d centre -1.97 eV", "Al at 0.83 4.89 21.85; 12 neighbours; moved by +0.00 +0.06 +0.19; bonds +1.4%", "Ni at 3.28 4.86 21.72; 12 neighbours; moved by -0.03 +0.03 +0.06; bonds +0.4%; d centre -2.11 eV"]}}, "terrace's_surface_energy_J_per_m2": {"r²SCAN+rVV10": 2.014, "PBEsol": 1.813, "RPBE": 1.44, "LDA": 1.889}, "terrace's_work_function_eV": {"r²SCAN+rVV10": 4.91, "PBEsol": 4.83, "RPBE": 4.63, "LDA": 4.99}, "bulk_lattices_ang": {"r²SCAN+rVV10": {"a": 2.857}, "PBEsol": {"a": 2.863}, "RPBE": {"a": 2.916}, "LDA": {"a": 2.837}}, "run_times": ["r²SCAN+rVV10 fit of a bulk lattice, in VASP (2 atoms): 167 s on 16 vCPUs (AMD EPYC).", "PBEsol fit of a bulk lattice, in VASP (2 atoms): 41 s on 16 vCPUs (AMD EPYC).", "RPBE fit of a bulk lattice, in VASP (2 atoms): 41 s on 16 vCPUs (AMD EPYC).", "LDA fit of a bulk lattice, in VASP (2 atoms): 44 s on 16 vCPUs (AMD EPYC).", "PBEsol relaxation of a slab, in VASP, 2 runs (70 to 98 atoms): 1,216 to 2,170 s each on 32 vCPUs (AMD EPYC).", "r²SCAN+rVV10 single point of a slab, in VASP, 2 runs (70 to 98 atoms): 860 to 8,910 s each on 32 vCPUs (AMD EPYC).", "PBEsol relaxation of a slab, in VASP, 10 runs (8 to 26 atoms): 165 to 1,260 s each on 16 vCPUs (AMD EPYC, Intel Xeon).", "r²SCAN+rVV10 single point of a slab, in VASP, 11 runs (8 to 26 atoms): 833 to 7,046 s each on 16 vCPUs (AMD EPYC, Intel Xeon).", "PBEsol single point of a slab, in VASP, 3 runs (70 to 98 atoms): 3,082 to 6,440 s each on 32 vCPUs (AMD EPYC).", "PBEsol single point of a slab, in VASP, 10 runs (8 to 26 atoms): 164 to 2,080 s each on 16 vCPUs (AMD EPYC).", "RPBE single point of a slab, in VASP (98 atoms): 8,381 s on 32 vCPUs (AMD EPYC).", "RPBE single point of a slab, in VASP, 10 runs (8 to 26 atoms): 208 to 2,611 s each on 16 vCPUs (AMD EPYC).", "LDA single point of a slab, in VASP (98 atoms): 5,848 s on 32 vCPUs (AMD EPYC).", "LDA single point of a slab, in VASP, 10 runs (8 to 26 atoms): 182 to 2,411 s each on 16 vCPUs (AMD EPYC, Intel Xeon)."]}